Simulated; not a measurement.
{"formula": "Na2Se", "space_group": "Fm-3m", "property": "relaxed structure and ground state", "method": {"name": "revPBE", "program": "dft", "in_general": "The crystal is relaxed with density functional theory in a plane-wave PAW code, using revPBE, a GGA functional, with spin. DFT starts from a learned potential's guess (PET-MAD or PET-OMat) where that lies near the starting structure, and from the starting structure too where the guess goes far. A few collinear magnetic orders are tried wherever a moment survives, and the relaxation keeps the starting symmetry unless such an order lowers it. All this is at 0 K, for perfectly ordered crystals, without zero-point energy, spin–orbit coupling, a Hubbard U or long-range dispersion forces."}, "values": {"volume_Å3_per_atom": 27.99, "density_g_per_cm3": 2.47, "formation_energy_eV_per_atom": -1.05, "band_gap_eV": 2.07, "least_direct_gap_eV": 2.07, "magnetic_order": "none"}, "structure": {"cell": {"a": 6.951}, "sites": [["Na", "8c", 0.25, 0.25, 0.25], ["Se", "4a", 0, 0, 0]], "relaxed_in": "revPBE", "starting_structure": "a measured one from the Crystallography Open Database", "before_relaxation": {"space_group": "Fm-3m", "cell": {"a": 6.809}, "sites": [["Na", "8c", 0.25, 0.25, 0.25], ["Se", "4a", 0, 0, 0]]}}, "measured": ["Measured at an unlisted temperature: a = 6.809 Å (Zintl et al., Zeitschrift für Elektrochemie und angewandte physikalische Chemie 40, 588, 1934; COD 1011378). Cells that old were often given in kX units, and so may be 0.2% too short. The relaxed volume is 6.4% larger."], "notes_on_the_results": {"notes": ["Relaxed Na₂Se: space group Fm-3m, 3 atoms in the primitive cell, 27.99 Å³ per atom, 2.47 g/cm³", "Neighbours: Na has 4 Se at 3.01 Å [NaSe₄ tetrahedron]. Se has 8 Na at 3.01 Å [SeNa₈ cube]. The shortest Na–Na distance is 3.48 Å.", "Formation energy: −1.050 eV per atom, from bcc Na (space group Im-3m) and trigonal Se (space group P3_121).", "Magnetism: no moments survive from a start with parallel spins.", "Band gap (revPBE): 2.07 eV, direct, at Γ."]}, "run_times": {"this_calculation": ["revPBE single point, 2 runs (3 atoms): 2 s (5×5×5 k-mesh, spin-polarised) and 2 s (432 k-points) on 4 vCPUs (Intel Xeon).", "revPBE relaxation (3 atoms, 5×5×5 k-mesh, 5 steps): 6 s on 4 vCPUs (Intel Xeon).", "revPBE single point with band energies, 2 runs (3 atoms, 5×5×5 k-mesh): 2 s (bands at 47 k-points) and 2 s (bands at 9 k-points) on 4 vCPUs (Intel Xeon).", "Together these used 56 vCPU-seconds."]}}